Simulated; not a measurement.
{"formula": "KLi2Cu2As2", "space_group": "R-3m", "property": "relaxed structure and formation energy", "method": {"name": "r²SCAN", "program": "dft", "known_error": "On compounds other than oxides and halides in our tests, it missed measured formation enthalpies by 0.06 eV per atom and volumes by 1.6% on average. Its competing phases and elements may have used any of our builds. Put on one zero, their energies agreed within 0.13 meV per atom in nine of ten, but about one magnetic run in fifty ended in another state."}, "notes": ["A learned potential took the relaxation's first steps, and DFT finished it. No distortion of lower symmetry was looked for, except any that an order of spins or orbitals brings, so the crystal may be unstable against one.", "The hull is built from a list of measured and predicted phases of these elements, in the same method. Most of those were relaxed by a learned potential and then loosely by DFT, which in a few left the potential's cell as it was.", "In our tests the cohesive energies of 22 transition metals missed by 0.4 eV per atom on average, and a compound carries its elements' errors in proportion.", "The states at the Fermi level are averaged over about 0.1 eV.", "The formation energy is relative to bcc K, bcc Li, fcc Cu and black As (not its usual form).", "Our list of phases has no other structure of this formula, so none was compared."], "structure": {"cell": {"a": 4.097, "c": 27.266}, "sites": [["K", "3a", 0, 0, 0], ["Li", "6c", 0, 0, 0.1404], ["Cu", "6c", 0, 0, 0.431], ["As", "6c", 0, 0, 0.2402]], "relaxed_in": "r²SCAN", "before_relaxation": {"source": "a calculated one from the Alexandria database", "space_group": "R-3m", "cell": {"a": 4.143, "c": 27.253}, "sites": [["K", "3a", 0, 0, 0], ["Li", "6c", 0, 0, 0.1417], ["Cu", "6c", 0, 0, 0.4345], ["As", "6c", 0, 0, 0.2403]]}}, "values": {"formation_energy_eV_per_atom": -0.529, "energy_above_hull_meV_per_atom": 0, "cohesive_energy_eV_per_atom": 3.03, "band_gap_eV": 0.0, "states_at_fermi_level_per_eV_per_atom": 0.16, "unenhanced_sommerfeld_coefficient_mJ_per_K2_per_mol_of_atoms": 0.38, "density_g_per_cm3": 4.15, "volume_Å3_per_atom": 18.87, "magnetic_order": "none", "dimensions_of_bonding": 3, "is_polar": false, "nearest_neighbours_Å": {"Cu–As": 2.37, "Li–Cu": 2.64, "K–As": 3.47}, "neighbours": {"K": "6 As at 3.47 Å", "Li": "3 Cu at 2.64 Å, 4 As (3 at 2.69 and 1 at 2.72 Å) and 3 Li at 2.76 Å [LiAs₄ tetrahedron, angles 99 to 119°]", "Cu": "3 As at 2.37 Å and 3 Li at 2.64 Å", "As": "3 Cu at 2.37 Å, 4 Li (3 at 2.69 and 1 at 2.72 Å) and 3 K at 3.47 Å"}, "shortest_distances_of_other_pairs_Å": {"K–Cu": 3.56, "Cu–Cu": 3.77, "K–Li": 3.83}, "lowest_mixture_of_other_formulas": [{"formula": "KLiCu3As2", "space_group": "R3m", "share_of_atoms": 0.6, "formation_energy_eV_per_atom": -0.383, "structure_is_from": "our own calculations"}, {"formula": "Li3As", "space_group": "P6_3/mmc", "share_of_atoms": 0.267, "formation_energy_eV_per_atom": -0.823, "structure_is_from": "the Materials Project"}, {"formula": "K3Cu3As2", "space_group": "R-3m", "share_of_atoms": 0.076, "formation_energy_eV_per_atom": -0.393, "structure_is_from": "the Materials Project"}, {"formula": "KAs", "space_group": "P2_12_12_1", "share_of_atoms": 0.057, "formation_energy_eV_per_atom": -0.592, "structure_is_from": "the Materials Project"}], "energy_above_that_mixture_meV_per_atom": -16}, "notes_on_the_results": {"notes": ["Through its 4 As, Li shares edges with 3 Li and 3 Cu, and corners with 6 Li (Li–As–Li 99°) and 6 Cu. Through its 3 As, Cu shares edges with 3 Li, and corners with 6 Li and 6 Cu (Cu–As–Cu 120°). That count leaves out K.", "The relaxed crystal is itself among the listed phases, one from Alexandria.", "No moments survive from a start with parallel spins."]}, "run_times": {"relaxation_and_ground_state": ["The learned potential PET-MAD, first guess at the structure, which DFT may not use (7 atoms): 12 s on 4 vCPUs (AMD EPYC).", "r²SCAN single point, 4 runs (7 atoms): from 7 s (338 k-points, light settings) to 17 s (722 k-points) on 4 vCPUs (Intel Xeon), summing to 45 s.", "r²SCAN relaxation (7 atoms, 392 k-points, 6 steps): 6 s on 16 vCPUs (Intel Xeon).", "r²SCAN single point with band energies (7 atoms, 432 k-points, bands at 208 k-points): 8 s on 16 vCPUs (Intel Xeon).", "Together these used 7.5 vCPU-minutes."]}}